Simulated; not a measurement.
{"formula": "Mn5Ti3O16", "space_group": "Cm", "property": "relaxed structure and formation energy", "method": {"name": "r²SCAN+U (U = 1.7 eV on Mn and 1.4 eV on Ti)", "program": "dft", "known_error": "On oxides and halides with a U in our tests, it missed measured formation enthalpies by 0.03 eV per atom and volumes by 1% on average. Its competing phases and elements may have used any of our builds. Put on one zero, their energies agreed within 0.13 meV per atom in nine of ten, but about one magnetic run in fifty ended in another state."}, "notes": ["A learned potential took the relaxation's first steps, and DFT finished it. No distortion of lower symmetry was looked for, except any that an order of spins or orbitals brings, so the crystal may be unstable against one.", "The hull is built from a list of measured and predicted phases of these elements, in the same method. Most of those were relaxed by a learned potential and then loosely by DFT, which in a few left the potential's cell as it was.", "The energies of the metals with a U, and of O₂, F₂ and Cl₂, each have a shift that is fitted to measured formation enthalpies.", "A label such as Mn1 counts that element's sites, in the structure's order.", "The formation energy is relative to Mn's fitted energy, Ti's fitted energy and O₂'s fitted energy.", "In our tests on oxides, the gap in r²SCAN with a U missed measured ones by 0.5 eV on average, and was about as often too wide as too narrow.", "r²SCAN+U can choose the wrong magnetic order, or give one to a crystal that really has none."], "values": {"formation_energy_eV_per_atom": -2.3, "energy_above_hull_meV_per_atom": 86, "band_gap_eV": 2.14, "gap_is_direct": false, "least_direct_gap_eV": 2.2, "density_g_per_cm3": 4.42, "volume_Å3_per_atom": 10.55, "magnetic_order": "ferrimagnetic", "kind_of_order_is_decided_in_this_method": true, "net_moment_μB_per_formula_unit": 3.0, "dimensions_of_bonding": 3, "is_polar": true, "nearest_neighbours_Å": {"Mn–O": 1.88, "Ti–O": 1.9}, "neighbours": {"Mn1, Mn2, Mn3 and Mn4": "6 O at 1.88 to 1.96 Å [MnO₆ octahedron, angles 80 to 99°]", "Ti1 and Ti2": "6 O at 1.90 to 2.05 Å [TiO₆ octahedron, angles 76 to 103°]", "O1, O2, O5 and O6": "1 Mn at 1.88 to 1.91 Å and 2 Ti at 1.92 to 1.97 Å", "O3 and O8": "3 Mn at 1.89 to 1.96 Å", "O4, O7, O9 and O10": "2 Mn at 1.88 to 1.91 Å and 1 Ti at 1.93 to 2.05 Å", "O11 and O12": "1 Ti at 1.90 Å and 2 Mn at 1.93 to 1.95 Å"}, "shortest_distances_of_other_pairs_Å": {"Mn–Mn": 2.85, "Mn–Ti": 2.88, "Ti–Ti": 2.89}, "lowest_mixture_of_other_formulas": [{"formula": "MnO2", "space_group": "P4_2/mnm", "share_of_atoms": 0.625, "formation_energy_eV_per_atom": -1.836, "structure_is_from": "the Materials Project"}, {"formula": "TiO2", "space_group": "I4_1/amd", "share_of_atoms": 0.375, "formation_energy_eV_per_atom": -3.301, "structure_is_from": "the Materials Project"}], "energy_above_that_mixture_meV_per_atom": 86}, "structure": {"cell": {"a": 10.016, "b": 5.795, "c": 8.722, "beta": 90.96}, "sites": [["Mn", "2a", 0, 0, 0], ["Mn", "2a", 0.1599, 0, 0.2735], ["Mn", "2a", 0.4955, 0, 0.7703], ["Mn", "4b", 0.4156, 0.2481, 0.4992], ["Ti", "2a", 0.6679, 0, 0.4927], ["Ti", "4b", 0.2501, 0.2502, 0.9955], ["O", "2a", 0.1579, 0, 0.8862], ["O", "2a", 0.3028, 0, 0.1362], ["O", "2a", 0.3522, 0, 0.6263], ["O", "2a", 0.4908, 0, 0.3889], ["O", "2a", 0.6554, 0, 0.892], ["O", "2a", 0.8349, 0, 0.1049], ["O", "2a", 0.8358, 0, 0.6048], ["O", "2a", 0.9964, 0, 0.3928], ["O", "4b", 0.0649, 0.284, 0.6319], ["O", "4b", 0.0869, 0.2114, 0.1319], ["O", "4b", 0.244, 0.2436, 0.3912], ["O", "4b", 0.415, 0.2435, 0.8907]], "relaxed_in": "r²SCAN+U (U = 1.7 eV on Mn and 1.4 eV on Ti)", "before_relaxation": {"source": "a calculated one from the Alexandria database", "space_group": "Cm", "cell": {"a": 10.157, "b": 5.877, "c": 8.922, "beta": 90.81}, "sites": [["Mn", "2a", 0, 0, 0], ["Mn", "2a", 0.1609, 0, 0.2731], ["Mn", "2a", 0.4965, 0, 0.7706], ["Mn", "4b", 0.4159, 0.2479, 0.4988], ["Ti", "2a", 0.6692, 0, 0.4932], ["Ti", "4b", 0.2505, 0.2506, 0.995], ["O", "2a", 0.1589, 0, 0.8875], ["O", "2a", 0.303, 0, 0.1345], ["O", "2a", 0.3523, 0, 0.6263], ["O", "2a", 0.4923, 0, 0.3898], ["O", "2a", 0.6557, 0, 0.8942], ["O", "2a", 0.8329, 0, 0.1036], ["O", "2a", 0.8347, 0, 0.6042], ["O", "2a", 0.9941, 0, 0.3904], ["O", "4b", 0.0658, 0.2838, 0.6313], ["O", "4b", 0.0875, 0.2119, 0.1309], ["O", "4b", 0.2421, 0.2451, 0.3925], ["O", "4b", 0.4128, 0.2423, 0.8916]]}}, "notes_on_the_results": {"notes": ["Through its 6 O, each Mn shares edges with 1 to 3 Mn and 1 to 4 Ti, and corners with 2 to 4 Mn (Mn–O–Mn 128 to 130°) and 0 to 4 Ti. Through its 6 O, Ti1 shares edges with 5 Mn, and corners with 2 Mn. Through its 6 O, Ti2 shares edges with 3 Mn and 2 Ti, and corners with 2 Mn.", "The TiO₂ in the mixture lies 8 meV per atom below its usual form, which is in space group P4_2/mnm (COD 9001681).", "No other structure of this formula was found to lie lower.", "Occupations of the d shells' natural orbitals, out of 1 for each spin, with U = 1.7 eV on Mn and 1.4 eV on Ti: Mn1, majority 0.99 × 3, 0.49 × 2 and minority 0.33, 0.32, 0.14, 0.12 × 2; Mn2, majority 0.99 × 3, 0.50, 0.49 and minority 0.32 × 2, 0.14, 0.11 × 2; Mn3, majority 0.99 × 3, 0.51, 0.49 and minority 0.32 × 2, 0.13, 0.10 × 2; Mn4, majority 0.99 × 3, 0.51, 0.49 and minority 0.32 × 2, 0.14, 0.12, 0.10. Other sites are left out.", "The band gap is indirect, from a point near k = (0, 0.25, 0) to the zone-boundary point k = (0.5, 0.5, −0.5). Both edges of the gap belong to the majority spin. The least direct gap within one spin lies at a point near k = (0.5, 0.49, −0.33). Here k is in the reciprocal axes of the conventional cell."]}, "run_times": {"relaxation_and_ground_state": ["The learned potential PET-OMat, first guess at the structure, which DFT may not use (24 atoms): 12 s on 4 vCPUs (AMD EPYC).", "r²SCAN+U single point, 29 runs (spin-polarised): from 14 s (48 atoms, 12 k-points, light settings) to 55 s (48 atoms, 98 k-points) on 16 vCPUs (AMD EPYC), summing to 10 min.", "r²SCAN+U single point, 14 runs (24 atoms, 24 k-points, light settings): from 17 s to 35 s (spin-polarised) on 4 vCPUs (AMD EPYC), summing to 6.3 min.", "r²SCAN+U relaxation, 3 runs (spin-polarised): from 28 s (24 atoms, 48 k-points, 6 steps) to 33 s (48 atoms, 24 k-points, 5 steps) on 16 vCPUs (AMD EPYC), summing to 93 s.", "r²SCAN+U single point with band energies, 2 runs (24 atoms, 196 k-points, spin-polarised): 55 s (bands at 32 k-points) and 62 s (bands at 82 k-points) on 16 vCPUs (AMD EPYC).", "Together these used 4.1 vCPU-hours."]}}